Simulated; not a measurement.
{"formula": "Ca2CoSn2", "space_group": "C2/m", "property": "magnetic ground state among collinear orders", "method": {"name": "r²SCAN", "program": "dft", "known_error": "On metals of V to Ni other than oxides and halides in our tests, it told rightly whether a magnet has a net moment or is an antiferromagnet in 82 of 96, made strong magnets' net moments 14% too large on average, and gave moments to 13 of 22 that have no magnetic order. Its competing phases and elements may have used any of our builds. Put on one zero, their energies agreed within 0.13 meV per atom in nine of ten, but about one magnetic run in fifty ended in another state."}, "notes": ["The moments are spins alone, and a site's is that within a sphere whose radius is about 0.4 of its atom's shortest bond.", "The values with spin–orbit coupling rest on a further run, with no atom moved and the spins started along c. All the others leave it out.", "r²SCAN puts the magnetic metals Cr, Fe and Co too low in energy beside many of their compounds, so one that has been made can seem unstable, most of all where that element is among its competing phases.", "Plain r²SCAN's moments in the antiferromagnetic metals that we tested were about right where the measured ones are large, but 1 to 2 μB too high where those are about 2 μB or less. Plain r²SCAN also gives moments, small or large, to many metals that have no magnetic order."], "caution": "Some of these results are doubtful; see the notes after them.", "values": {"magnetic_order": "antiferromagnetic", "kind_of_order_is_decided_in_this_method": true, "net_moment_μB_per_formula_unit": 0.0, "site_moments_μB": {"Co": [1.8, -1.8]}, "with_spin_orbit": {"sizes_of_spin_moments_μB": {"Co": 1.8}}, "without_it_on_the_same_k_points": {"sizes_of_spin_moments_μB": {"Co": 1.8}}, "list_of_orders": [{"order": "the ground state's order (spins opposed in half of the Co–Co pairs at 3.59 Å, all at 5.58 Å and none at 7.19 Å)", "energy_meV_per_magnetic_atom": -2.4}, {"order": "parallel spins", "energy_meV_per_magnetic_atom": 0}, {"order": "spins opposed in half of the Co–Co pairs at 3.59 Å, none at 5.58 Å and none at 7.19 Å", "energy_meV_per_magnetic_atom": 2.4}, {"order": "spins opposed in all of the Co–Co pairs at 3.59 Å, all at 5.58 Å and none at 7.19 Å", "energy_meV_per_magnetic_atom": 3.5}]}, "structure": {"cell": {"a": 11.312, "b": 4.62, "c": 11.107, "beta": 118.91}, "sites": [["Ca", "4i", -0.0094, 0, 0.1647], ["Ca", "4i", 0.1846, 0, 0.6036], ["Co", "4i", 0.2802, 0, 0.1333], ["Sn", "4i", 0.345, 0, 0.9319], ["Sn", "4i", 0.4885, 0, 0.6279]], "relaxed_in": "r²SCAN", "starting_structure": "a calculated one from the Alexandria database"}, "ground_state": {"method": "r²SCAN", "program": "dft", "energy_above_hull_meV_per_atom": 129}, "notes_on_the_results": {"notes": ["By their coarse meshes of k-points, the list's energies can be several meV off.", "Spins are opposed in half of the Co–Co pairs at 3.55 Å and in all at 4.62 Å. The spins form (110) layers 1.8 to 2.3 Å apart, two up and two down.", "This is the lowest state found from 14 collinear starts. The list's distances and energies, per Co, are from rougher runs with fewer k-points, on the structure relaxed from parallel spins. With the two compared states relaxed and with the full k-points, this state lies 4.5 meV per Co below parallel spins. The list leaves out further states, from +5.6 up.", "By our own fit to the orders' energies, the couplings compete. So a non-collinear order, which this search leaves out, may be lower.", "In its magnetic order, a distortion strains the crystal by up to 0.3% and shifts atoms by up to 0.02 Å, which is averaged out in the structure that is given."]}}